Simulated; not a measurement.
{"formula": "YZrRh", "space_group": "Pnma", "property": "electric field gradients and quadrupole couplings", "method": {"name": "r²SCAN", "program": "dft", "known_error": "In our tests on 74 crystals, 83 quadrupole couplings of various elements lay typically 10% from the measured ones, and within 25% four times in five, though small ones can be far off."}, "notes": ["The gradients are for atoms at rest. Vzz is the tensor's principal value of largest size. A coupling is the size of eQVzz/h, for the isotope's tabulated quadrupole moment Q (Stone, IAEA, INDC(NDS)-0833, 2021)."], "caution": "Some of these results are doubtful; see the notes after them.", "values": {"sites": {"Y": {"Vzz_1e21_V_per_m2": -2.87, "asymmetry": 0.08}, "Zr": {"Vzz_1e21_V_per_m2": 4.45, "asymmetry": 0.3, "Vzz_axis": "at 19° to its shortest bond (to Rh)", "isotope": "91Zr", "quadrupole_coupling_size_MHz": 18.9, "highest_NQR_line_MHz": 5.58}, "Rh": {"Vzz_1e21_V_per_m2": 12.4, "asymmetry": 0.42}}}, "structure": {"cell": {"a": 7.015, "b": 4.646, "c": 8.241}, "sites": [["Y", "4c", 0.0155, 0.25, 0.1772], ["Zr", "4c", 0.1406, 0.25, 0.5799], ["Rh", "4c", 0.2729, 0.25, 0.9157]], "relaxed_in": "r²SCAN", "starting_structure": "a guess, made by putting other elements into another crystal's structure, and relaxing or resizing it with learned potentials"}, "ground_state": {"method": "r²SCAN", "program": "dft", "energy_above_hull_meV_per_atom": 0, "magnetic_order": "none"}, "notes_on_the_results": {"notes": ["At Y and Rh, a coarser mesh of k-points may change the gradient by up to a quarter, or by 0.04 × 10²¹ V/m² where it is small."]}, "run_times": {"this_property": ["r²SCAN single point with electric field gradients (12 atoms, 700 k-points): 15 s on 16 vCPUs (AMD EPYC).", "r²SCAN single point with electric field gradients (12 atoms, 320 k-points): 32 s on 4 vCPUs (AMD EPYC).", "Together these used 6.1 vCPU-minutes."]}}